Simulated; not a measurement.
{"subject": "Diffusion of Os along the (10-11)[1-210] symmetric tilt boundary of Ru (hcp)", "series": ["Solutes and the host's own atoms diffusing along the (10-11)[1-210] symmetric tilt boundary of Ru (hcp), in which the moving element changes", "Diffusion of Os along grain boundaries of Ru (hcp), in which the boundary changes", "Diffusion of Os along the (10-11)[1-210] symmetric tilt boundary of metals, in which the host changes"], "method": "Plane-wave PAW r²SCAN, at a cutoff of 540 eV, with no spin–orbit coupling, zero-point energy, tunnelling or entropy. The periodic cell has 140 sites and one defect, 8.3 Å from its images. Its size is fixed, as are the atoms at its second boundary, 14.4 Å away. The perfect crystal's cell has 96 sites, and meshes that are about as dense. A learned potential proposed the defect's forms and the hops between them, some of several atoms at once, within about 4.5 Å of the boundary. An optimiser of ours then relaxed on r²SCAN's forces the forms that might be lowest, and the forms and saddles of the lowest routes, aiming at 0.03 eV/Å, on 6 k-points and with a Gaussian smearing of 0.25 eV. Those runs had no spin. It passed by those of the host's hops that the potential, corrected by the case's DFT results, put about 0.3 eV or more under their route's top. Hops in which atoms pass from site to site in a ring round the cell were left out. Each relaxed hop was traced from end to end, in steps that move no atom by more than about 1 Å, so a short one may have no points but its ends and its top. No frequencies were calculated. Each energy is a single point on 29 k-points, with a search for lower electronic states, extrapolated from a smearing of 0.15 eV. There the program solves a few k-points and interpolates to the rest, and the search's trials take a coarser mesh. The other methods are such single points on r²SCAN's deciding structures, on 29 k-points, scaled to their own volume of Ru: PBEsol (360 eV, lengths × 0.9954) and RPBE (360 eV, lengths × 1.0116). Lengths, charges and moments are r²SCAN's. A route is a chain of hops that carries Os on without end, at least partly along the named direction, and its migration barrier is its highest point over that defect's lowest form. A guest and its vacancy or extra atom travel together, within about half the cell's width, so routes on which they part are left out. Each activation energy counts from the lowest state in its own cell, so where the boundary binds the mover it can have a higher one than the crystal and still carry more. An activation energy adds the cost of forming that defect from the lowest state of Os in the same cell, with the host's atoms taken from or given to the perfect crystal.", "known_errors": "In random cases without a gap, a second search, twice as hard and on another potential, changed the easiest direction's value by 0.03 eV on average (2% of the mean value), and by over 0.1 eV in 4 of 32, and the other direction's by 0.02 eV on average (1% of the mean value), and by over 0.1 eV in 3 of 32. In tests, mostly of metals' grain boundaries, a new search in a cell of about twice the area changed the easiest direction's value by 0.15 eV on average (8% of the mean value), and by over 0.1 eV in 7 of 12, and the other direction's by 0.13 eV on average (6% of the mean value), and by over 0.1 eV in 3 of 11. One ordered boundary or interface at 0 K isn't a real one, which is more disordered and has many routes.", "lab_check": "This sort missed its lab check, of activation energies in metals. Differences between guests in one metal were off by 0.41 eV, or 148% of their measured size. Differences between metals' self-diffusion were off by 0.50 eV, or 54% of their measured size. Most guests' measurements are of the triple product, which includes segregation, and were compared with the route's top over the guest in the perfect crystal. The median of three of our higher-energy boundaries stood for a polycrystal. Each was taken in its easiest direction, though a real polycrystal needs the harder ones too.", "clean_boundary": {"method": "r²SCAN", "crystal": "hcp", "disorientation_deg": 57.59, "energy_J_m2": 0.591, "excess_volume_A": 0.06, "work_of_separation_J_m2": 5.73, "roomiest_hole_radius_A": 1.89, "roomiest_hole_radius_in_the_bulk_A": 1.89, "repeat_in_coincidence_cells": 1, "found_by": "A search of 1,969 trials on interatomic potentials, ranked by the learned PET-MAD, varied the grains' slide, the boundary's number of atoms and its repeat, at the crystal's composition. r²SCAN relaxed the lowest candidates, and this is the lowest of those that ended soundly, or the simplest that ties with it."}, "in_the_perfect_crystal": [{"defect": "Os on a site", "searched": {"PET-MAD": {"starts": 5, "forms": 1}, "r²SCAN": {"forms": 1}}, "forms": [{"form": "A", "Os": {"neighbours_A": {"Ru": [2.64, 2.64, 2.64, 2.64, 2.64, 2.64, 2.7, 2.7, 2.7, 2.71, 2.71, 2.71]}, "next_atom_beyond_those_A": 3.78, "Voronoi_volume_A3": 13.5, "from_the_nearest_Ru_site_A": 0.0, "Bader_charge_e": -0.12}, "over_the_lowest_form_eV": {"r²SCAN": 0.0}}], "lowest_form_over_the_lowest_state_of_Os_here_eV": {"r²SCAN": 0.0, "PBEsol": 0.0, "RPBE": 0.0}}, {"defect": "Os in place of Ru, with one Ru vacancy", "searched": {"PET-MAD": {"starts": 40, "forms": 12, "paths": 26}, "r²SCAN": {"forms": 12, "paths": 1}}, "forms": [{"form": "A", "Os": {"neighbours_A": {"Ru": [2.63, 2.63, 2.64, 2.64, 2.64, 2.65, 2.7, 2.7, 2.71, 2.71, 2.71, 2.71]}, "next_atom_beyond_those_A": 3.78, "Voronoi_volume_A3": 13.5, "from_the_nearest_Ru_site_A": 0.02, "Bader_charge_e": -0.13}, "emptiest_Ru_site_before_it_was_emptied": {"neighbours_A": {"Ru": [2.64, 2.64, 2.64, 2.64, 2.64, 2.64, 2.7, 2.7, 2.7, 2.7, 2.7, 2.7]}, "next_atom_beyond_those_A": 3.78, "Voronoi_volume_A3": 13.5}, "nearest_atom_to_that_site_now_A": 2.61, "Os_to_that_A": 3.77, "over_the_lowest_form_eV": {"r²SCAN": 0.0}}, {"form": "B", "Os": {"neighbours_A": {"Ru": [2.63, 2.63, 2.63, 2.63, 2.65, 2.65, 2.69, 2.69, 2.71, 2.71, 2.72]}, "next_atom_beyond_those_A": 3.75, "Voronoi_volume_A3": 14.4, "from_the_nearest_Ru_site_A": 0.01, "Bader_charge_e": -0.13}, "emptiest_Ru_site_before_it_was_emptied": {"neighbours_A": {"Ru": [2.64, 2.64, 2.64, 2.64, 2.64, 2.64, 2.7, 2.7, 2.7, 2.7, 2.7, 2.7]}, "next_atom_beyond_those_A": 3.78, "Voronoi_volume_A3": 13.5}, "nearest_atom_to_that_site_now_A": 2.6, "Os_to_that_A": 2.69, "over_the_lowest_form_eV": {"r²SCAN": 0.04}}, {"form": "C", "Os": {"neighbours_A": {"Ru": [2.63, 2.63, 2.63, 2.64, 2.64, 2.65, 2.7, 2.7, 2.7, 2.7, 2.7, 2.7]}, "next_atom_beyond_those_A": 3.78, "Voronoi_volume_A3": 13.4, "from_the_nearest_Ru_site_A": 0.0, "Bader_charge_e": -0.12}, "emptiest_Ru_site_before_it_was_emptied": {"neighbours_A": {"Ru": [2.64, 2.64, 2.64, 2.64, 2.64, 2.64, 2.7, 2.7, 2.7, 2.7, 2.7, 2.7]}, "next_atom_beyond_those_A": 3.78, "Voronoi_volume_A3": 13.5}, "nearest_atom_to_that_site_now_A": 2.61, "Os_to_that_A": 4.26, "over_the_lowest_form_eV": {"r²SCAN": 0.06}}], "lowest_form_over_the_lowest_state_of_Os_here_eV": {"r²SCAN": 2.87, "PBEsol": 3.09, "RPBE": 2.7}, "main_hops": [{"hop": 1, "between_forms": ["B", "B"], "atoms_that_move_A": [["Os", 2.68]], "Os_at_the_top": {"neighbours_A": {"Ru": [2.4, 2.45, 2.45, 2.54, 2.79, 2.79, 2.79, 2.79]}, "next_atom_beyond_those_A": 3.48, "Voronoi_volume_A3": 16.7, "Bader_charge_e": -0.02}, "top_over_its_two_ends_eV": {"r²SCAN": [2.7, 2.7]}, "top_over_the_lowest_form_eV": {"r²SCAN": 2.74}}], "lowest_route_in_any_direction": {"hops_in_a_repeat": 4, "repeat_A": 2.7, "highest_hop": 1, "migration_barrier_eV": {"r²SCAN": 2.74, "PBEsol": 2.8, "RPBE": 2.53}}}, {"defect": "Os as an interstitial, or on a site beside an interstitial Ru atom", "not_calculated": "The learned potential put this defect's forms, and any routes that it found, over 1 eV above another's."}], "at_the_boundary": [{"defect": "Os on a site", "searched": {"PET-MAD": {"starts": 22, "forms": 6}, "r²SCAN": {"forms": 6}}, "forms": [{"form": "A", "Os": {"height_A": 4.3, "neighbours_A": {"Ru": [2.64, 2.64, 2.64, 2.65, 2.65, 2.67, 2.68, 2.68, 2.7, 2.71, 2.72, 2.72]}, "next_atom_beyond_those_A": 3.78, "Voronoi_volume_A3": 13.5, "from_the_nearest_Ru_site_A": 0.01, "Bader_charge_e": -0.11}, "over_the_lowest_form_eV": {"r²SCAN": 0.0}}, {"form": "B", "Os": {"height_A": 3.97, "neighbours_A": {"Ru": [2.63, 2.63, 2.64, 2.64, 2.64, 2.64, 2.7, 2.7, 2.7, 2.7, 2.71, 2.72]}, "next_atom_beyond_those_A": 3.78, "Voronoi_volume_A3": 13.5, "from_the_nearest_Ru_site_A": 0.01, "Bader_charge_e": -0.12}, "over_the_lowest_form_eV": {"r²SCAN": 0.02}}, {"form": "C", "Os": {"height_A": 2.28, "neighbours_A": {"Ru": [2.53, 2.6, 2.64, 2.64, 2.68, 2.68, 2.68, 2.68, 2.7, 2.7, 2.88, 2.88]}, "next_atom_beyond_those_A": 3.7, "Voronoi_volume_A3": 13.7, "from_the_nearest_Ru_site_A": 0.01, "Bader_charge_e": -0.1}, "over_the_lowest_form_eV": {"r²SCAN": 0.04}}], "lowest_form_over_the_lowest_state_of_Os_here_eV": {"r²SCAN": 0.0, "PBEsol": 0.0, "RPBE": 0.0}}, {"defect": "Os in place of Ru, with one Ru vacancy", "searched": {"PET-MAD": {"starts": 134, "forms": 111, "paths": 217}, "r²SCAN": {"forms": 23, "paths": 10, "further_tops_looked_at": 2}}, "forms": [{"form": "A", "Os": {"height_A": 0.0, "neighbours_A": {"Ru": [2.52, 2.52, 2.59, 2.59, 2.61, 2.61, 2.61, 2.63, 2.63, 2.7, 2.76]}, "next_atom_beyond_those_A": 3.68, "Voronoi_volume_A3": 13.0, "from_the_nearest_Ru_site_A": 0.03, "Bader_charge_e": -0.06}, "emptiest_Ru_site_before_it_was_emptied": {"height_A": 0.0, "neighbours_A": {"Ru": [2.53, 2.53, 2.61, 2.61, 2.61, 2.61, 2.62, 2.62, 2.62, 2.7, 2.7]}, "next_atom_beyond_those_A": 3.7, "Voronoi_volume_A3": 13.0}, "nearest_atom_to_that_site_now_A": 2.41, "Os_to_that_A": 5.04, "over_the_lowest_form_eV": {"r²SCAN": 0.0}}, {"form": "B", "Os": {"height_A": 0.0, "neighbours_A": {"Ru": [2.63, 2.63, 2.68, 2.68, 2.71, 2.71, 2.71, 2.71, 2.87, 2.87, 2.87, 2.87]}, "next_atom_beyond_those_A": 3.76, "Voronoi_volume_A3": 15.0, "from_the_nearest_Ru_site_A": 0.02, "Bader_charge_e": -0.14}, "emptiest_Ru_site_before_it_was_emptied": {"height_A": 0.0, "neighbours_A": {"Ru": [2.53, 2.53, 2.61, 2.61, 2.61, 2.61, 2.62, 2.62, 2.62, 2.7, 2.7]}, "next_atom_beyond_those_A": 3.7, "Voronoi_volume_A3": 13.0}, "nearest_atom_to_that_site_now_A": 2.42, "Os_to_that_A": 2.64, "over_the_lowest_form_eV": {"r²SCAN": 0.02}}, {"form": "C", "Os": {"height_A": 1.87, "neighbours_A": {"Ru": [2.59, 2.62, 2.65, 2.67, 2.67, 2.68, 2.69, 2.7, 2.71, 2.71, 2.72]}, "next_atom_beyond_those_A": 3.74, "Voronoi_volume_A3": 14.5, "from_the_nearest_Ru_site_A": 0.02, "Bader_charge_e": -0.13}, "emptiest_Ru_site_before_it_was_emptied": {"height_A": 0.0, "neighbours_A": {"Ru": [2.53, 2.53, 2.61, 2.61, 2.61, 2.61, 2.62, 2.62, 2.62, 2.7, 2.7]}, "next_atom_beyond_those_A": 3.7, "Voronoi_volume_A3": 13.0}, "nearest_atom_to_that_site_now_A": 2.41, "Os_to_that_A": 2.59, "over_the_lowest_form_eV": {"r²SCAN": 0.03}}, {"form": "D", "Os": {"height_A": 0.0, "neighbours_A": {"Ru": [2.51, 2.51, 2.59, 2.59, 2.61, 2.61, 2.62, 2.63, 2.65, 2.71]}, "next_atom_beyond_those_A": 3.61, "Voronoi_volume_A3": 13.9, "from_the_nearest_Ru_site_A": 0.02, "Bader_charge_e": -0.1}, "emptiest_Ru_site_before_it_was_emptied": {"height_A": 0.0, "neighbours_A": {"Ru": [2.53, 2.53, 2.61, 2.61, 2.61, 2.61, 2.62, 2.62, 2.62, 2.7, 2.7]}, "next_atom_beyond_those_A": 3.7, "Voronoi_volume_A3": 13.0}, "nearest_atom_to_that_site_now_A": 2.42, "Os_to_that_A": 2.68, "over_the_lowest_form_eV": {"r²SCAN": 0.04}}, {"form": "E", "Os": {"height_A": 2.26, "neighbours_A": {"Ru": [2.52, 2.61, 2.62, 2.63, 2.67, 2.68, 2.68, 2.69, 2.7, 2.72, 2.86, 2.87]}, "next_atom_beyond_those_A": 3.71, "Voronoi_volume_A3": 13.7, "from_the_nearest_Ru_site_A": 0.02, "Bader_charge_e": -0.1}, "emptiest_Ru_site_before_it_was_emptied": {"height_A": 0.0, "neighbours_A": {"Ru": [2.53, 2.53, 2.61, 2.61, 2.61, 2.61, 2.62, 2.62, 2.62, 2.7, 2.7]}, "next_atom_beyond_those_A": 3.7, "Voronoi_volume_A3": 13.0}, "nearest_atom_to_that_site_now_A": 2.41, "Os_to_that_A": 4.61, "over_the_lowest_form_eV": {"r²SCAN": 0.06}}, {"form": "F", "Os": {"height_A": 0.03, "neighbours_A": {"Ru": [2.5, 2.54, 2.6, 2.61, 2.62, 2.62, 2.62, 2.63, 2.63, 2.7, 2.71]}, "next_atom_beyond_those_A": 3.67, "Voronoi_volume_A3": 13.0, "from_the_nearest_Ru_site_A": 0.03, "Bader_charge_e": -0.11}, "emptiest_Ru_site_before_it_was_emptied": {"height_A": 2.28, "neighbours_A": {"Ru": [2.53, 2.61, 2.63, 2.63, 2.68, 2.68, 2.68, 2.68, 2.7, 2.7, 2.89, 2.89]}, "next_atom_beyond_those_A": 3.7, "Voronoi_volume_A3": 13.7}, "nearest_atom_to_that_site_now_A": 2.4, "Os_to_that_A": 3.68, "over_the_lowest_form_eV": {"r²SCAN": 0.5}}, {"form": "G", "Os": {"height_A": 0.06, "neighbours_A": {"Ru": [2.5, 2.55, 2.57, 2.59, 2.61, 2.61, 2.61, 2.66, 2.67, 2.76]}, "next_atom_beyond_those_A": 3.63, "Voronoi_volume_A3": 14.2, "from_the_nearest_Ru_site_A": 0.1, "Bader_charge_e": -0.1}, "emptiest_Ru_site_before_it_was_emptied": {"height_A": 1.88, "neighbours_A": {"Ru": [2.61, 2.61, 2.61, 2.67, 2.68, 2.68, 2.7, 2.7, 2.72, 2.72, 2.72, 2.72]}, "next_atom_beyond_those_A": 3.76, "Voronoi_volume_A3": 13.6}, "nearest_atom_to_that_site_now_A": 2.5, "Os_to_that_A": 2.51, "over_the_lowest_form_eV": {"r²SCAN": 0.64}}, {"form": "H", "Os": {"height_A": 0.0, "neighbours_A": {"Ru": [2.38, 2.39, 2.44, 2.72, 2.72, 2.74, 2.74, 2.78, 2.8]}, "next_atom_beyond_those_A": 3.48, "Voronoi_volume_A3": 15.4, "from_the_nearest_Ru_site_A": 1.32, "Bader_charge_e": -0.02}, "emptiest_Ru_site_before_it_was_emptied": {"height_A": 0.0, "neighbours_A": {"Ru": [2.53, 2.53, 2.61, 2.61, 2.61, 2.61, 2.62, 2.62, 2.62, 2.7, 2.7]}, "next_atom_beyond_those_A": 3.7, "Voronoi_volume_A3": 13.0}, "nearest_atom_to_that_site_now_A": 1.38, "Os_to_that_A": 1.38, "over_the_lowest_form_eV": {"r²SCAN": 1.77}}], "lowest_form_over_the_lowest_state_of_Os_here_eV": {"r²SCAN": 1.96, "PBEsol": 2.15, "RPBE": 1.85}, "main_hops": [{"hop": 1, "between_forms": ["D", "H"], "atoms_that_move_A": [["Os", 1.3]], "Os_at_the_top": {"height_A": 0.0, "neighbours_A": {"Ru": [2.38, 2.39, 2.44, 2.72, 2.72, 2.74, 2.74, 2.78, 2.8]}, "next_atom_beyond_those_A": 3.48, "Voronoi_volume_A3": 15.4, "Bader_charge_e": -0.02}, "top": "Its higher end, as no barrier was found between the two.", "top_over_its_two_ends_eV": {"r²SCAN": [1.73, 0.0]}, "top_over_the_lowest_form_eV": {"r²SCAN": 1.77}}, {"hop": 2, "between_forms": ["F", "one that isn't listed"], "atoms_that_move_A": [["Ru", 2.64]], "Ru_at_the_top": {"height_A": 2.09, "neighbours_A": {"Ru": [2.44, 2.54, 2.54, 2.55, 2.63, 2.71, 2.72], "Os": [2.61]}, "next_atom_beyond_those_A": 3.49, "Voronoi_volume_A3": 16.5, "Bader_charge_e": 0.08}, "top_over_the_lowest_form_eV": {"r²SCAN": 1.86}}, {"hop": 3, "between_forms": ["D", "F"], "atoms_that_move_A": [["Ru", 2.29]], "Ru_at_the_top": {"height_A": 0.99, "neighbours_A": {"Ru": [2.52, 2.52, 2.52, 2.53]}, "next_atom_beyond_those_A": 2.86, "Voronoi_volume_A3": 17.0, "Bader_charge_e": 0.05, "moment_muB": 0.54}, "top_over_its_two_ends_eV": {"r²SCAN": [1.89, 1.43]}, "top_over_the_lowest_form_eV": {"r²SCAN": 1.93}}, {"hop": 4, "between_forms": ["C", "G"], "atoms_that_move_A": [["Os", 2.49]], "Os_at_the_top": {"height_A": 0.78, "neighbours_A": {"Ru": [2.38, 2.46, 2.47, 2.51, 2.74, 2.83, 2.9, 2.9]}, "next_atom_beyond_those_A": 3.44, "Voronoi_volume_A3": 16.6, "Bader_charge_e": -0.05}, "top_over_its_two_ends_eV": {"r²SCAN": [2.72, 2.11]}, "top_over_the_lowest_form_eV": {"r²SCAN": 2.75}}], "lowest_route_along_[1-210]": {"hops_in_a_repeat": 6, "repeat_A": {"[1-210]": 2.7, "[10-1-2]": 0.0}, "highest_hop": 3, "migration_barrier_eV": {"r²SCAN": 1.93, "PBEsol": 1.97, "RPBE": 1.77}}, "lowest_route_along_[10-1-2]": {"hops_in_a_repeat": 15, "repeat_A": {"[1-210]": 1.35, "[10-1-2]": 4.86}, "highest_hop": 4, "migration_barrier_eV": {"r²SCAN": 2.75, "PBEsol": 2.8, "RPBE": 2.54}}}, {"defect": "Os as an interstitial, or on a site beside an interstitial Ru atom", "not_calculated": "The learned potential put this defect's forms, and any routes that it found, over 1 eV above another's."}], "result": {"in the perfect crystal": {"carried_in_r²SCAN_by": "Os in place of Ru, with one Ru vacancy", "activation_energy_eV": {"r²SCAN": 5.6, "PBEsol": 5.89, "RPBE": 5.22}}, "along [1-210]": {"carried_in_r²SCAN_by": "Os in place of Ru, with one Ru vacancy", "activation_energy_eV": {"r²SCAN": 3.89, "PBEsol": 4.12, "RPBE": 3.62}}, "along [10-1-2]": {"carried_in_r²SCAN_by": "Os in place of Ru, with one Ru vacancy", "activation_energy_eV": {"r²SCAN": 4.72, "PBEsol": 4.95, "RPBE": 4.4}}, "segregation_energy_eV_negative_if_bound": {"r²SCAN": -0.01, "PBEsol": -0.01, "RPBE": -0.01}, "easiest_top_over_the_lowest_state_in_the_perfect_crystal_eV": {"r²SCAN": 3.88, "PBEsol": 4.11, "RPBE": 3.61}, "easiest_direction_less_the_perfect_crystal_eV": {"r²SCAN": -1.72, "PBEsol": -1.77, "RPBE": -1.6}, "agreement": "The methods agree on the sign. In r²SCAN, PBEsol and RPBE the activation energy is lower along the boundary. They span 0.17 eV, or 10% of the largest.", "with_the_segregation_energy_counted": {"about": "That difference plus the segregation energy is the change in the activation energy of the flux of Os, while it's dilute and in equilibrium with the perfect crystal. A strongly bound one soon fills its sites, and then gains less.", "easiest_direction_less_the_perfect_crystal_eV": {"r²SCAN": -1.73, "PBEsol": -1.78, "RPBE": -1.61}, "agreement": "The methods agree on the sign. In r²SCAN, PBEsol and RPBE that flux has a lower activation energy along the boundary. They span 0.17 eV, or 10% of the largest."}, "log10_rates": {"about": "The common logarithm of (kT/h) exp(−E/kT), per second, with that activation energy as E. The prefactor is assumed, and entropies and correlation are left out, so it may be off by a few powers of ten.", "at_100_C": {"easiest direction": {"r²SCAN": -39.6, "PBEsol": -42.8, "RPBE": -36.0, "spread": 6.8}, "perfect crystal": {"r²SCAN": -62.7, "PBEsol": -66.7, "RPBE": -57.6, "spread": 9.1}}, "at_400_C": {"easiest direction": {"r²SCAN": -16.0, "PBEsol": -17.7, "RPBE": -14.0, "spread": 3.7}, "perfect crystal": {"r²SCAN": -28.8, "PBEsol": -31.0, "RPBE": -25.9, "spread": 5.1}}}}, "structures": {"of": "Os in place of Ru, with one Ru vacancy, at the boundary, relaxed in r²SCAN", "cell_A": [[6.7603, -4.8633, 0.0], [6.7603, 4.8633, 0.0], [0.0, 0.0, 28.8611]], "boundary_at_z_A": 14.43, "symbols": "Ru Ru Ru Ru Ru Ru Ru Ru Ru Ru Ru Ru Ru Ru Ru Ru Ru Ru Ru Ru Ru Ru Ru Ru Ru Ru Ru Ru Ru Ru Ru Ru Ru Ru Ru Ru Ru Ru Ru Ru Ru Ru Ru Ru Ru Ru Ru Ru Ru Ru Ru Ru Ru Ru Ru Ru Ru Ru Ru Ru Ru Ru Ru Ru Ru Ru Ru Ru Ru Ru Ru Ru Ru Ru Ru Ru Ru Ru Ru Ru Ru Ru Ru Ru Ru Ru Ru Ru Ru Ru Ru Ru Ru Ru Ru Ru Ru Ru Ru Ru Ru Ru Ru Ru Ru Ru Ru Ru Ru Ru Ru Ru Ru Ru Ru Ru Ru Ru Ru Ru Ru Ru Ru Ru Ru Ru Ru Ru Ru Ru Ru Ru Ru Ru Ru Ru Ru Ru Os", "lowest_form_A": [[2.03, 2.2, 0.0], [0.68, 4.43, 0.0], [0.68, 0.77, 1.88], [0.68, 0.77, 26.98], [4.73, 2.2, 0.0], [3.38, 4.43, 0.0], [3.38, 0.77, 1.88], [3.38, 0.77, 26.98], [7.44, 2.2, 0.0], [6.08, 4.43, 0.0], [6.08, 0.77, 1.88], [6.08, 0.77, 26.98], [10.14, 2.2, 0.0], [8.79, 4.43, 0.0], [8.79, 0.77, 1.88], [8.79, 0.77, 26.98], [12.84, 2.2, 0.0], [11.49, 4.43, 0.0], [11.49, 0.77, 1.88], [11.49, 0.77, 26.98], [0.68, 3.34, 2.28], [2.03, 1.86, 3.98], [-0.68, 4.47, 4.3], [0.68, 2.98, 6.03], [2.02, 0.74, 6.38], [-0.68, 4.12, 8.07], [0.67, 1.87, 8.43], [2.02, 0.38, 10.15], [-0.68, 3.0, 10.46], [0.67, 1.51, 12.16], [0.66, 4.1, 12.56], [-0.68, 2.65, 14.43], [0.66, 4.1, 16.3], [0.67, 1.51, 16.7], [-0.68, 3.0, 18.4], [2.02, 0.38, 18.71], [0.67, 1.87, 20.44], [-0.68, 4.11, 20.79], [2.03, 0.74, 22.48], [0.68, 2.98, 22.84], [-0.68, 4.47, 24.56], [2.03, 1.85, 24.88], [0.68, 3.34, 26.58], [3.38, 3.34, 2.28], [4.73, 1.86, 3.98], [2.03, 4.47, 4.3], [3.38, 2.98, 6.03], [4.73, 0.74, 6.37], [2.03, 4.11, 8.09], [3.38, 1.87, 8.43], [4.74, 0.38, 10.15], [2.01, 3.01, 10.49], [3.39, 1.5, 12.16], [3.37, 4.1, 12.54], [2.01, 2.67, 14.43], [3.41, 0.42, 14.43], [3.37, 4.1, 16.32], [3.39, 1.5, 16.7], [2.01, 3.01, 18.37], [4.74, 0.38, 18.71], [3.38, 1.87, 20.43], [2.02, 4.11, 20.77], [4.73, 0.74, 22.49], [3.38, 2.98, 22.83], [2.03, 4.47, 24.56], [4.73, 1.86, 24.88], [3.38, 3.34, 26.58], [6.08, 3.35, 2.28], [7.44, 1.86, 3.98], [4.73, 4.47, 4.3], [6.08, 2.98, 6.03], [7.44, 0.74, 6.37], [4.73, 4.11, 8.08], [6.08, 1.86, 8.43], [7.43, 0.38, 10.15], [4.74, 2.98, 10.48], [6.08, 1.5, 12.27], [6.08, 4.08, 12.57], [4.8, 2.64, 14.43], [6.08, 4.08, 16.29], [6.08, 1.5, 16.59], [4.74, 2.98, 18.38], [7.43, 0.38, 18.71], [6.08, 1.86, 20.43], [4.73, 4.11, 20.78], [7.44, 0.74, 22.49], [6.08, 2.98, 22.83], [4.73, 4.47, 24.56], [7.44, 1.86, 24.88], [6.08, 3.34, 26.58], [8.79, 3.34, 2.28], [10.14, 1.85, 3.98], [7.44, 4.47, 4.3], [8.79, 2.98, 6.03], [10.14, 0.74, 6.38], [7.44, 4.11, 8.09], [8.79, 1.87, 8.43], [10.14, 0.38, 10.15], [7.42, 2.98, 10.49], [8.78, 1.5, 12.17], [8.79, 4.1, 12.54], [7.36, 2.64, 14.43], [8.76, 0.42, 14.43], [8.79, 4.09, 16.32], [8.78, 1.5, 16.7], [7.42, 2.98, 18.37], [10.14, 0.38, 18.71], [8.79, 1.87, 20.43], [7.44, 4.11, 20.78], [10.14, 0.74, 22.48], [8.79, 2.98, 22.83], [7.44, 4.47, 24.56], [10.14, 1.85, 24.88], [8.79, 3.34, 26.58], [11.49, 3.34, 2.28], [12.84, 1.86, 3.98], [10.14, 4.47, 4.3], [11.49, 2.98, 6.03], [12.84, 0.74, 6.38], [10.14, 4.11, 8.09], [11.49, 1.87, 8.43], [12.84, 0.38, 10.14], [10.16, 3.01, 10.49], [11.49, 1.51, 12.17], [11.5, 4.09, 12.56], [10.16, 2.67, 14.43], [11.46, 0.41, 14.43], [11.5, 4.09, 16.3], [11.49, 1.51, 16.7], [10.16, 3.01, 18.37], [12.84, 0.38, 18.72], [11.49, 1.87, 20.43], [10.14, 4.11, 20.77], [12.84, 0.74, 22.48], [11.49, 2.98, 22.84], [10.14, 4.47, 24.56], [12.84, 1.86, 24.88], [11.49, 3.34, 26.58], [0.7, 0.41, 14.43]], "top_of_the_easiest_route_A": [[2.03, 2.2, 0.0], [0.68, 4.43, 0.0], [0.68, 0.77, 1.88], [0.68, 0.77, 26.98], [4.73, 2.2, 0.0], [3.38, 4.43, 0.0], [3.38, 0.77, 1.88], [3.38, 0.77, 26.98], [7.44, 2.2, 0.0], [6.08, 4.43, 0.0], [6.08, 0.77, 1.88], [6.08, 0.77, 26.98], [10.14, 2.2, 0.0], [8.79, 4.43, 0.0], [8.79, 0.77, 1.88], [8.79, 0.77, 26.98], [12.84, 2.2, 0.0], [11.49, 4.43, 0.0], [11.49, 0.77, 1.88], [11.49, 0.77, 26.98], [0.67, 3.34, 2.28], [2.03, 1.85, 3.98], [-0.68, 4.46, 4.3], [0.68, 2.97, 6.02], [2.02, 0.73, 6.36], [-0.7, 4.09, 8.1], [0.67, 1.85, 8.42], [2.04, 0.35, 10.13], [-0.69, 2.96, 10.48], [0.73, 1.47, 12.14], [0.67, 4.06, 12.55], [-0.67, 2.68, 14.46], [0.65, 4.16, 16.34], [0.68, 1.54, 16.69], [-0.7, 3.05, 18.37], [2.04, 0.41, 18.72], [0.67, 1.89, 20.44], [-0.68, 4.14, 20.77], [2.02, 0.76, 22.49], [0.68, 3.0, 22.84], [-0.68, 4.48, 24.56], [2.03, 1.86, 24.88], [0.67, 3.35, 26.58], [3.38, 3.34, 2.28], [4.73, 1.85, 3.98], [2.03, 4.46, 4.3], [3.38, 2.96, 6.03], [4.73, 0.73, 6.36], [2.02, 4.09, 8.08], [3.38, 1.84, 8.43], [4.72, 0.35, 10.13], [2.06, 2.97, 10.46], [3.37, 1.01, 13.44], [3.38, 3.89, 12.59], [1.98, 2.79, 14.54], [3.38, 4.14, 16.32], [3.38, 1.52, 16.56], [2.04, 3.01, 18.37], [4.72, 0.41, 18.72], [3.38, 1.89, 20.43], [2.02, 4.13, 20.78], [4.73, 0.76, 22.49], [3.38, 3.0, 22.84], [2.03, 4.48, 24.56], [4.73, 1.86, 24.88], [3.38, 3.35, 26.58], [6.08, 3.34, 2.28], [7.44, 1.84, 3.98], [4.73, 4.46, 4.3], [6.08, 2.97, 6.02], [7.43, 0.72, 6.38], [4.73, 4.08, 8.08], [6.08, 1.85, 8.42], [7.44, 0.35, 10.14], [4.7, 2.97, 10.47], [6.02, 1.47, 12.15], [6.08, 4.06, 12.56], [4.77, 2.79, 14.54], [6.01, 0.43, 14.41], [6.1, 4.16, 16.34], [6.07, 1.54, 16.69], [4.72, 3.01, 18.37], [7.44, 0.41, 18.72], [6.08, 1.89, 20.43], [4.73, 4.13, 20.78], [7.43, 0.76, 22.49], [6.08, 3.0, 22.84], [4.73, 4.48, 24.56], [7.44, 1.86, 24.88], [6.08, 3.35, 26.58], [8.79, 3.34, 2.28], [10.14, 1.85, 3.98], [7.44, 4.46, 4.3], [8.78, 2.97, 6.02], [10.14, 0.71, 6.38], [7.45, 4.09, 8.1], [8.79, 1.84, 8.42], [10.14, 0.33, 10.16], [7.44, 2.96, 10.48], [8.78, 1.44, 12.13], [8.75, 3.96, 12.54], [7.42, 2.69, 14.47], [8.77, 0.46, 14.42], [8.8, 4.12, 16.32], [8.79, 1.54, 16.7], [7.45, 3.04, 18.37], [10.14, 0.41, 18.73], [8.79, 1.89, 20.44], [7.44, 4.14, 20.77], [10.14, 0.76, 22.49], [8.79, 3.0, 22.84], [7.44, 4.48, 24.56], [10.14, 1.86, 24.88], [8.79, 3.35, 26.58], [11.49, 3.34, 2.28], [12.84, 1.84, 3.98], [10.14, 4.46, 4.3], [11.49, 2.97, 6.02], [12.85, 0.72, 6.38], [10.14, 4.08, 8.06], [11.48, 1.84, 8.42], [12.84, 0.35, 10.15], [10.14, 2.98, 10.46], [11.49, 1.45, 12.13], [11.52, 3.97, 12.54], [10.14, 2.72, 14.41], [11.5, 0.46, 14.42], [11.48, 4.12, 16.32], [11.49, 1.54, 16.7], [10.14, 3.02, 18.4], [12.84, 0.41, 18.72], [11.49, 1.89, 20.44], [10.14, 4.14, 20.79], [12.84, 0.76, 22.49], [11.49, 3.0, 22.84], [10.14, 4.49, 24.56], [12.84, 1.86, 24.88], [11.49, 3.35, 26.58], [0.74, 0.44, 14.41]]}, "run_times": ["search for forms and paths on the learned potential PET-MAD, 14 runs (95 to 140 atoms): 2 to 2,906 s each on 8 vCPUs (AMD EPYC, Intel Xeon).", "search for forms and paths on the learned potential PET-MAD, 2 runs (139 to 141 atoms): 634 to 4,184 s each on 16 vCPUs (AMD EPYC).", "force constants on the learned potential PET-MAD, from which DFT's optimiser starts, 13 runs (139 to 140 atoms): 39 to 178 s each on 8 vCPUs (AMD EPYC, Intel Xeon).", "r²SCAN relaxations of forms, paths and saddles in the DFT code, 14 runs (139 to 140 atoms): 17 to 88 s each on one H100.", "r²SCAN single point, with a search for lower electronic states, in the DFT code, 16 runs (96 to 140 atoms): 45 to 93 s each on one H100.", "PBEsol stresses of the perfect crystal, for its lattice, in the DFT code (2 atoms): 13 s on 16 vCPUs (AMD EPYC).", "PBEsol single point, with a search for lower electronic states, in the DFT code, 6 runs (139 to 140 atoms): 22 to 27 s each on one H100.", "RPBE stresses of the perfect crystal, for its lattice, in the DFT code (2 atoms): 13 s on 16 vCPUs (AMD EPYC).", "RPBE single point, with a search for lower electronic states, in the DFT code, 6 runs (139 to 140 atoms): 23 to 37 s each on one H100.", "PBEsol single point, with a search for lower electronic states, in the DFT code (140 atoms): 348 s on 16 vCPUs (AMD EPYC).", "RPBE single point, with a search for lower electronic states, in the DFT code (140 atoms): 343 s on 16 vCPUs (AMD EPYC).", "r²SCAN relaxations of forms, paths and saddles in the DFT code, 13 runs (95 to 96 atoms): 249 to 952 s each on 8 vCPUs (AMD EPYC 9755).", "PBEsol single point, with a search for lower electronic states, in the DFT code, 5 runs (95 to 96 atoms): 238 to 580 s each on 8 vCPUs (AMD EPYC, AMD EPYC 9755).", "RPBE single point, with a search for lower electronic states, in the DFT code, 5 runs (95 to 96 atoms): 251 to 557 s each on 8 vCPUs (AMD EPYC, AMD EPYC 9755).", "r²SCAN single point, with a search for lower electronic states, in the DFT code, 4 runs (95 atoms): 1,302 to 1,543 s each on 8 vCPUs (AMD EPYC 9755).", "r²SCAN single point, with a search for lower electronic states, in the DFT code (96 atoms): 357 s on 16 vCPUs (AMD EPYC)."]}